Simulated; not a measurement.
{"property": "energy of a planar fault in a random alloy", "host": "Ru", "host_structure": "hcp", "alloy": "Ru(1−x)Ir(x) at x = 0.333", "fault": "I2 stacking fault on (0 0 0 1)", "series": ["The I2 stacking fault on (0 0 0 1) in hcp Ru(1−x)Ir(x)"], "definition": "The energy is the excess over the same cell before it slips, for each unit of area. It's the mean over six planes, each slipped in turn, with no atoms changing places, and so with no segregation. The alloy is taken as random, in the host's structure, and needn't be stable so.", "method": "r²SCAN, with plane waves and PAW, in a leaning periodic cell of 72 atoms with no vacuum, and one fault in its 13 Å. The cell is a special quasirandom one of our own making, with as many guests in each plane, annealed so that their pairs, and the changes in those on slipping, are near a random alloy's. Its volume and c/a and atoms were relaxed. After each slip the atoms and the cell's height relaxed again. The plane waves faded out smoothly about a cutoff of 570 eV, with Gaussian smearing of 0.2 eV, and energies are taken to zero width. It was relaxed on 3×3×2 k-points, and its energy is on 6×6×4. The DFT code's search for lower electronic states ran on each final structure, on the coarser mesh, and included magnetic ones. PBEsol and RPBE repeated every slip as single points on r²SCAN's structures, at 360 and 360 eV. The structures were scaled by 0.996 for PBEsol and 1.011 for RPBE, which brings the pure host to that functional's own volume. There is no spin–orbit coupling, and no vibration or temperature. r²SCAN took 3 such cells, from different seeds, and the energy is their mean. The other methods took the first alone, and add r²SCAN's change from that to the mean. The details below are the first's.", "known_errors": "The changes from the pure host missed their check against six measured alloys, of Cu, Ag, Ni and Ge. All fell, as measured, but five fell too far, and the median error was 91% (19 mJ/m²). In Cu that can take the energy below zero, where the measured ones stay positive. The one semiconductor was GeSi, whose measured change is within its own error. Real alloys needn't be random. Denser k-meshes moved three metallic alloys' energies by about 2 mJ/m² or less, which is up to a third of a small one. Six pure metals in this short cell were within 3 mJ/m² of their own records, which is 16% for Ag. Dilute cells from different seeds can be alike, and then understate the error. ", "fault_energy_mJ_per_m2": {"r2SCAN": 412, "PBEsol": 411, "RPBE": 370}, "agreement": "The methods agree on the sign. They span 42, or 11% of their mean size.", "by_cell_r2SCAN_mJ_per_m2": [413, 412, 411], "by_slip_mJ_per_m2": {"r2SCAN": [417, 415, 414, 411, 418, 405], "PBEsol": [414, 413, 412, 410, 417, 404], "RPBE": [374, 373, 372, 370, 376, 365]}, "standard_deviation_of_single_slips_r2SCAN_mJ_per_m2": 4.6, "at_the_fault_r2SCAN": {"on_the_coarser_mesh_mJ_per_m2": 392, "expansion_along_the_normal_ang": 0.08, "bonds_across_a_plane": {"Ir–Ir": {"count": 4.0, "mean_ang": 2.714}, "Ir–Ru": {"count": 16.0, "mean_ang": 2.711}, "Ru–Ru": {"count": 16.0, "mean_ang": 2.716}}}, "before_the_slip_r2SCAN": {"a_ang": 2.718, "c_ang": 4.293, "a_over_the_host's": 1.005, "bonds_in_the_cell": {"Ir–Ir": {"count": 47.0, "mean_ang": 2.701}, "Ir–Ru": {"count": 194.0, "mean_ang": 2.693}, "Ru–Ru": {"count": 191.0, "mean_ang": 2.681}}, "mean_bader_charges_e": {"Ru": 0.14, "Ir": -0.28}, "cell_ang": [[8.153, -4.707, 0.0], [0.0, 9.415, 0.0], [0.0, 0.0, 12.879]], "atoms_ang": ["Ru 1.355 0.797 1.072", "Ru 2.718 3.129 1.077", "Ir 4.063 0.798 1.076", "Ru 5.425 3.145 1.064", "Ir 6.784 0.788 1.074", "Ru -0.004 7.872 1.065", "Ir 1.372 5.476 1.081", "Ir 2.715 -1.560 1.079", "Ru 4.078 5.476 1.078", "Ru 5.434 -1.578 1.074", "Ru 6.806 -3.926 1.065", "Ru 0.016 3.118 1.073", "Ru 2.713 1.576 3.228", "Ru 4.070 3.911 3.214", "Ru 5.413 1.575 3.234", "Ir 6.788 3.925 3.202", "Ir 0.007 6.276 3.227", "Ru 1.362 -0.765 3.212", "Ru 2.721 6.268 3.222", "Ru 4.074 -0.775 3.226", "Ir 5.431 -3.139 3.207", "Ir 6.796 -0.794 3.229", "Ru 0.022 1.574 3.212", "Ru 1.369 3.905 3.225", "Ru 1.364 0.803 5.358", "Ru 2.715 3.129 5.353", "Ru 4.068 0.791 5.359", "Ru 5.419 3.134 5.366", "Ru 6.784 0.779 5.367", "Ir 0.000 7.849 5.366", "Ru 1.366 5.476 5.362", "Ir 2.729 -1.559 5.362", "Ir 4.071 5.477 5.375", "Ru 5.437 -1.564 5.378", "Ir 6.802 -3.911 5.384", "Ru 0.007 3.133 5.368", "Ru 2.712 1.570 7.497", "Ru 4.081 3.923 7.515", "Ir 5.421 1.577 7.495", "Ru 6.787 3.935 7.532", "Ir 0.006 6.276 7.513", "Ir 1.363 -0.770 7.529", "Ru 2.727 6.271 7.525", "Ru 4.078 -0.786 7.507", "Ru 5.436 -3.143 7.520", "Ru 6.793 -0.798 7.498", "Ru 0.004 1.573 7.520", "Ir 1.361 3.909 7.505", "Ru 1.348 0.786 9.669", "Ir 2.720 3.138 9.669", "Ir 4.062 0.786 9.665", "Ru 5.435 3.157 9.666", "Ir 6.801 0.790 9.657", "Ru -0.002 7.867 9.668", "Ru 1.370 5.487 9.657", "Ru 2.713 -1.566 9.659", "Ru 4.081 5.485 9.645", "Ir 5.433 -1.584 9.644", "Ru 6.800 -3.928 9.653", "Ru 0.008 3.118 9.660", "Ru 2.704 1.572 11.812", "Ru 4.084 3.916 11.813", "Ru 5.423 1.588 11.807", "Ru 6.794 3.933 11.805", "Ir 0.004 6.293 11.798", "Ru 1.351 -0.766 11.800", "Ir 2.724 6.272 11.792", "Ru 4.065 -0.778 11.805", "Ir 5.442 -3.156 11.811", "Ir 6.801 -0.797 11.812", "Ru 0.010 1.560 11.810", "Ru 1.368 3.901 11.808"]}, "run_times": ["r²SCAN relaxation of the perfect crystal, in the DFT code (2 atoms): 19 s on 8 vCPUs (AMD EPYC).", "r²SCAN relaxation and single point of the perfect alloy, in the DFT code, 3 runs (72 atoms): 976 to 1,009 s each on 16 vCPUs (AMD EPYC).", "r²SCAN relaxation and single point of the alloy, slipped on one plane, in the DFT code, 18 runs (72 atoms): 777 to 1,070 s each on 16 vCPUs (AMD EPYC).", "PBEsol search for the perfect crystal's volume, in the DFT code (2 atoms): 7 s on 8 vCPUs (AMD EPYC).", "PBEsol single points on r²SCAN's structures, in the DFT code, 7 runs (72 atoms): 175 to 310 s each on 16 vCPUs (AMD EPYC).", "RPBE search for the perfect crystal's volume, in the DFT code (2 atoms): 9 s on 8 vCPUs (AMD EPYC).", "RPBE single points on r²SCAN's structures, in the DFT code, 7 runs (72 atoms): 199 to 337 s each on 16 vCPUs (AMD EPYC)."]}